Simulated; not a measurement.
{"formula": "Ag2CdSiTe3S", "space_group": "Cm", "property": "a calculation that gave no result", "of": {"calculation": "a switching path"}, "method": {"name": "a switching path, for the crystal as relaxed in r²SCAN+rVV10", "program": "The DFT code for the ground state"}, "notes": ["The remaining notes are on the crystal's structure and ground state.", "r²SCAN+rVV10 puts Cu's and Ag's filled d levels too high, so such a compound's gap is typically 0.6 to 1.1 eV too narrow, and can close."], "structure": {"cell": {"a": 8.512, "b": 8.705, "c": 7.389, "beta": 124}, "sites": [["Ag", "4b", 0, 0.221, 0], ["Cd", "2a", 0.5042, 0, 0.465], ["Si", "2a", 0.0198, 0, 0.4628], ["Te", "2a", 0.6597, 0, 0.2077], ["Te", "4b", 0.1175, 0.2275, 0.7153], ["S", "2a", 0.1288, 0, 0.2621]], "relaxed_in": "r²SCAN+rVV10", "starting_structure": "a calculated one from the Open Quantum Materials Database"}, "ground_state": {"method": "r²SCAN+rVV10", "program": "dft", "energy_above_hull_meV_per_atom": 63, "magnetic_order": "none"}, "notes_on_the_results": {"notes": ["The polarisation would be the change from a reference, a non-polar structure halfway to the reversed crystal, and each one that DFT was given couldn't be relaxed, or changed too far as it relaxed. The search found only far references, which take a large shear, or a shift of over 1.2 Å for some atom or 0.56 Å as a root mean square. A real crystal may well not switch by so long a route. Of three far references that were found, DFT was given only the nearest two."]}, "run_times": {"this_calculation": ["The learned potential PET-OMat, screening of polarisation-switching paths (8 atoms, 3 paths): 18 s on 4 vCPUs (Intel Xeon).", "r²SCAN+rVV10 relaxation, 6 runs (8 atoms): from 10 s (200 k-points, 6 steps) to 76 s (96 k-points, 28 steps) on 16 vCPUs, summing to 3.6 min.", "r²SCAN+rVV10 single point (8 atoms, 432 k-points): 29 s on 4 vCPUs (Intel Xeon).", "r²SCAN+rVV10 single point (8 atoms, 504 k-points): 26 s on 16 vCPUs (Intel Xeon).", "Together these used 68 vCPU-minutes."]}}